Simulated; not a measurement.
{"formula": "TiCo3H", "space_group": "Pm-3m", "property": "electric field gradients and quadrupole couplings", "method": {"name": "r²SCAN", "program": "dft", "known_error": "In our tests on 74 crystals, none a known magnet or with a U, 83 quadrupole couplings lay typically 10% from the measured ones, but small ones can be far off, and in four salts with nearly degenerate d orbitals Fe's Mössbauer splittings were mostly 1.6 to 3 times too large."}, "notes": ["The gradients are for atoms at rest. Vzz is the tensor's principal value of largest size. A coupling is the size of eQVzz/h, for the isotope's tabulated quadrupole moment Q (Stone, IAEA, INDC(NDS)-0833, 2021).", "The gradients are those of the magnetic state, whose order, uneven filling of the orbitals or slight distortion can give a site a gradient or an asymmetry that the structure's symmetry forbids. Where it makes a site's atoms differ, the largest is given. An NQR line leaves out the hyperfine field of that order, which would split it.", "Our tests had no ²H.", "The remaining notes are on the crystal's structure and ground state.", "r²SCAN can give a metal moments that are too large, or that the real one lacks, and can choose the wrong order.", "r²SCAN puts the magnetic metals Cr, Fe and Co too low in energy beside many of their compounds, so this crystal's energy above the hull may be too high."], "structure": {"cell": {"a": 3.613}, "sites": [["Ti", "1a", 0, 0, 0], ["Co", "3c", 0, 0.5, 0.5], ["H", "1b", 0.5, 0.5, 0.5]], "relaxed_in": "r²SCAN", "starting_structure": "a calculated one from the Open Quantum Materials Database"}, "values": {"sites": {"Ti": {"Vzz_1e21_V_per_m2": 0.0}, "Co": {"Vzz_1e21_V_per_m2": -1.07, "asymmetry": 0.0, "Vzz_axis": "along ⟨100⟩ (towards a neighbouring H)", "isotope": "59Co", "quadrupole_coupling_size_MHz": 10.9, "highest_NQR_line_MHz": 2.34}, "H": {"Vzz_1e21_V_per_m2": 0.0}}}, "ground_state": {"method": "r²SCAN", "program": "dft", "energy_above_hull_meV_per_atom": 93, "magnetic_order": "ferrimagnetic"}, "notes_on_the_results": {"notes": ["Among the atoms of Co, Vzz lies along 3 different directions.", "By Löwdin's projections, Co's d orbitals hold 7.93 electrons, and dxy + dx²−y² − (dxz + dyz)/2 − dz² is −0.01, with z along the axis of Vzz. These counts move charge from anions to cations, so they compare only between sites with like neighbours, and to about 0.03 electron. A positive imbalance makes Vzz more positive, but uneven p orbitals, which aren't counted, often outweigh it."]}, "run_times": {"this_property": ["r²SCAN single point with electric field gradients, 2 runs (5 atoms, spin-polarised): 39 s (4,000 k-points) and 69 s (8,788 k-points) on 4 vCPUs (Intel Xeon).", "r²SCAN single point (5 atoms, 2,048 k-points, spin-polarised): 32 s on 4 vCPUs (Intel Xeon).", "Together these used 9.3 vCPU-minutes."]}}